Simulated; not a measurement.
{"formula": "Ag2AuF3", "space_group": "C2/m", "property": "electric field gradients and quadrupole couplings", "method": {"name": "r²SCAN", "program": "dft", "known_error": "These runs use the DFT code's usual PAW data, as the ground state did."}, "notes": ["The gradients are for atoms at rest. Vzz is the tensor's principal value of largest size. A coupling is the size of eQVzz/h, for the isotope's tabulated quadrupole moment Q (Stone, IAEA, INDC(NDS)-0833, 2021). A site's number counts its element's sites in the structure's order.", "Spin–orbit coupling is left out, which can move the gradients at and beside Au. In our tests it moved some heavy elements' by next to nothing, and Bi's in Bi₂Se₃ by over half.", "The gradients are those of the magnetic state, whose order, uneven filling of the orbitals or slight distortion can give a site a gradient or an asymmetry that the structure's symmetry forbids. Where it makes a site's atoms differ, the largest is given. An NQR line leaves out the hyperfine field of that order, which would split it.", "The remaining notes are on the crystal's structure and ground state.", "Without a U, r²SCAN can turn an insulating oxide or halide with moments into a metal.", "r²SCAN can give a metal moments that are too large, or that the real one lacks, and can choose the wrong order."], "caution": "The crystal's structure or ground state is in some doubt; see the notes after the results.", "values": {"sites": {"Ag1": {"Vzz_1e21_V_per_m2": 2.34, "asymmetry": 0.72}, "Ag2": {"Vzz_1e21_V_per_m2": 8.6, "asymmetry": 0.41}, "Au": {"Vzz_1e21_V_per_m2": -28.0, "asymmetry": 0.16, "Vzz_axis": "towards a neighbouring F", "isotope": "197Au", "quadrupole_coupling_size_MHz": 371, "highest_NQR_line_MHz": 186}, "F1": {"Vzz_1e21_V_per_m2": 8.8, "asymmetry": 0.41}, "F2": {"Vzz_1e21_V_per_m2": 8.17, "asymmetry": 0.22}, "F3": {"Vzz_1e21_V_per_m2": 8.79, "asymmetry": 0.02}}}, "structure": {"cell": {"a": 13.009, "b": 3.242, "c": 9.466, "beta": 112.79}, "sites": [["Ag", "4i", 0.0162, 0, 0.3099], ["Ag", "4i", 0.3323, 0, 0.905], ["Au", "4i", 0.3909, 0, 0.4293], ["F", "4i", 0.1688, 0, 0.9031], ["F", "4i", 0.2157, 0, 0.3034], ["F", "4i", 0.4779, 0, 0.8565]], "relaxed_in": "r²SCAN", "starting_structure": "a calculated one from the Alexandria database"}, "ground_state": {"method": "r²SCAN", "program": "dft", "energy_above_hull_meV_per_atom": 78, "magnetic_order": "ferromagnetic", "kind_of_order_is_decided_in_this_method": false}, "notes_on_the_results": {"notes": ["By Löwdin's projections in the DFT code, Au's d orbitals hold 9.72 electrons, and dxy + dx²−y² − (dxz + dyz)/2 − dz² is +0.16, with z along the axis of Vzz. These counts move charge from anions to cations, so they compare only between sites with like neighbours, and to about 0.03 electron. A positive imbalance makes Vzz more positive, but uneven p orbitals, which aren't counted, often outweigh it.", "The gradient at Au is less sure than the known error says. Those of linear gold(I) were 11 to 38% too small, and those of square-planar gold(III) up to 1.9 mm/s off, most of all where the measured one is near zero.", "At Ag1, Ag2, F1, F2 and F3, a coarser mesh of k-points may change the gradient by up to a quarter, or by 0.04 × 10²¹ V/m² where it is small.", "The remaining notes are on the crystal's structure and ground state.", "The magnetic order is undecided, since the lowest states are too close to rank with confidence.", "Spin–orbit coupling takes the ground state's density of states at the Fermi level from 0.23 to 0.29 per eV per atom."]}, "run_times": {"this_property": ["r²SCAN single point with electric field gradients (12 atoms, 1,152 k-points, spin-polarised): 2.3 min on 16 vCPUs (Intel Xeon).", "r²SCAN single point with electric field gradients on a coarser k-mesh as a check (12 atoms, 525 k-points, spin-polarised): 63 s on 16 vCPUs (Intel Xeon).", "r²SCAN single point (12 atoms, 588 k-points, spin-polarised): 50 s on 16 vCPUs (AMD EPYC).", "Together these used 66 vCPU-minutes."]}}